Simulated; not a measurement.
{"compound": "Co(tmeda)(hfac)2", "formula": "C16H18CoF12N2O4", "g_per_mol": 589.2, "ligands_with_charges_guessed_from_their_bond_lengths": {"tmeda": "CN(C)CCN(C)C, bound by 2 N", "hfac": "FC(F)(F)C(=O)C=C([O-])C(F)(F)F, bound by 2 O"}, "crystal": "The start is a measured structure (at 107 K, Giuliano Bandoli et al., 2009, doi:10.1021/ic801212v; COD 4301073). As it's used here, it's in P2_1/c and is made of molecules, with 4 C16H18CoF12N2O4 in a primitive cell.", "method": "Plane-wave PAW DFT in VASP 6.6.1, at 520 eV, without spin–orbit coupling. rev-vdW-DF2 relaxed the crystal, with its cell and in its starting symmetry unless a mode at Γ proved clearly unstable, and the free molecule. r²SCAN-D4, r²SCAN+rVV10 and, in all but the dearest crystals, PBE0-D4 are single points on those structures. The compound is taken to stay this crystal and to evaporate whole: melting, other crystal forms, the loss of a ligand and decomposition weren't calculated, so a value doesn't show that it can be sublimed. Each molecule is in a cube that keeps it over 9 Å from its images, with a dipole correction. The crystal's k-mesh is 2×2×1 for its energies, in a primitive cell of 10.3×13.0×17.2 Å, and repeats over at least 10.5 Å for its relaxation. PBE0's exact exchange is cut off at 7 Å in both phases. No larger or smaller molecule was tried in the vapour. Its vibrations weren't calculated, so it has no vapour pressure, and the crystal's stability is untested.", "known_errors": ["In a check against measurements, rev-vdW-DF2 met our marks for enthalpies and temperatures, but missed our mark for changes between like compounds. They're mostly halides, carbonyls, cyclopentadienyls and β-diketonates, with no amide or alkoxide. Some vibrations, single points and gases' shapes were redone after its first scores.", "On 69 measured crystals the enthalpy's mean error was 13% in rev-vdW-DF2, 13% in r²SCAN-D4, 19% in r²SCAN+rVV10 and 11% in PBE0-D4, with biases of +8%, +3%, +17% and +3%. Part of that is the measurements', as two of one compound differ by 13% on average, in the 39 that have several. In rev-vdW-DF2 the change between 92 like pairs was off by 14 kJ/mol (81% of its mean size), with the right sign in 40 of the 53 changes of 10 kJ/mol or more.", "On 29, the kelvins at which a measured pressure is reached were off by 8%, 12%, 8% and 12%, in that order of methods, and the pressures by a mean 1.0, 1.6, 1.0 and 1.7 powers of ten. For the 16 metal-organics, hypothetical packings included, log10 of the calculated pressure over the measured one averaged +1.2, +1.9, +0.1 and +2.4, and 9 M(acac)3's entropies of sublimation were 12 to 20% too high, which r²SCAN+rVV10's high enthalpies offset.", "Hypothetical packings were off by 24% in 25 enthalpies and 15% in 6 temperatures, in rev-vdW-DF2. The worst temperature, ZrBr4's, was off by -44%.", "A second DFT program, our DFT code, repeated 44 early crystals' static energies on the same structures. It differed by a mean 1.5% in r²SCAN+rVV10, but was always lower in rev-vdW-DF2: by 4 to 7% for compounds with carbon, and by up to 18% for halides.", "In small crystals, 680 eV (six tested) or finer grids (five) moved the static energies by 0.6% at most. Another 3 Å on the least vacuum and the mesh's least repeat (eleven) moved them by up to 0.3%, or 2% in SbI3. A larger cell for the vibrations moved six crystals' entropies by up to 1.6%, and their lowest optical modes by up to 7%, but in 39 whose first cell had forces of over 0.04 eV/Å it moved the entropy by up to 6%, and in 17 of those a low mode by 10 to 58%. ", "For a random 30 early molecules of over 35 atoms, a longer search of the gas's shapes, from another seed, gained at most 0.6 kJ/mol (0.3% of the static energy). "], "spin": {"net_unpaired_electrons": "3", "about": "The lowest that was found in r²SCAN, for the molecule in its starting shape. It's held in both phases, with the crystal's molecules parallel.", "others_in_kJ_per_mol_above_it": {"1": 52, "5": 223}}, "sublimation": [{"change": "Co(tmeda)(hfac)2, crystal → Co(tmeda)(hfac)2, gas", "static_energy_kJ_per_mol": {"rev-vdW-DF2": 130.6, "r²SCAN-D4": 122.9, "r²SCAN+rVV10": 152.4, "PBE0-D4": 104.4, "range": "48.0 kJ/mol, 38% of their mean size"}, "enthalpy_at_298_K_kJ_per_mol_guessed_as_2RT_less": {"rev-vdW-DF2": 125.6, "r²SCAN-D4": 118.0, "r²SCAN+rVV10": 147.4, "PBE0-D4": 99.4, "range": "48.0 kJ/mol, 39% of their mean size"}}], "parts_of_the_first_static_energy_kJ_per_mol": {"parting_the_rigid_molecules_in_rev-vdW-DF2": 139.1, "their_relaxing_in_the_gas_in_rev-vdW-DF2": -8.5, "the_D4_term_of_r²SCAN-D4": 73.7, "the_D4_term_of_PBE0-D4": 114.9}, "in_rev-vdW-DF2": {"mean_bonds_Å": {"measured": {"Co–O": 2.072, "Co–N": 2.162}, "relaxed_crystal": {"Co–O": 2.029, "Co–N": 2.171}, "gas": {"Co–O": 2.014, "Co–N": 2.192}}, "crystal": {"density_g_per_cm3": 1.799, "short_contacts_between_molecules_Å": {"F···H": 2.38, "F···F": 2.9, "O···H": 2.7}, "space_group": "P2_1/c", "hall_symbol": "-P 2ybc", "cell_Å_and_degrees": [12.969, 10.277, 17.994, 90.0, 114.891, 90.0], "fractional_sites": "Co 0.2484 0.3886 0.3468; F 0.0933 0.1647 0.4904; F 0.9420 0.2852 0.4252; F 0.0567 0.3302 0.5529; F 0.2898 0.7021 0.5913; F 0.3734 0.7478 0.5107; F 0.1937 0.7973 0.4724; F 0.3094 0.9995 0.2244; F 0.1284 0.0020 0.1991; F 0.2463 0.8752 0.2958; F 0.3466 0.2181 0.5931; F 0.5109 0.1583 0.5958; F 0.3743 0.0152 0.5675; O 0.1239 0.3363 0.3817; O 0.2671 0.5570 0.4092; O 0.2316 0.2181 0.2870; O 0.3566 0.3002 0.4525; N 0.3810 0.4558 0.3123; N 0.1332 0.4754 0.2318; C 0.1739 0.4889 0.4929; C 0.3109 0.0799 0.4055; C 0.1225 0.3770 0.4481; C 0.2382 0.5730 0.4678; C 0.2594 0.1076 0.3215; C 0.3515 0.1789 0.4644; C 0.0537 0.2898 0.4800; C 0.2747 0.7049 0.5117; C 0.2351 0.9949 0.2605; C 0.3961 0.1412 0.5552; C 0.4307 0.3456 0.2856; C 0.4736 0.5226 0.3808; C 0.0363 0.3894 0.1844; C 0.0868 0.5998 0.2462; C 0.3218 0.5477 0.2437; C 0.2051 0.4962 0.1867; H 0.1613 0.5130 0.5474; H 0.3206 0.9789 0.4254; H 0.4979 0.3809 0.2680; H 0.3651 0.2949 0.2337; H 0.4686 0.2765 0.3367; H 0.4397 0.6071 0.4001; H 0.5409 0.5545 0.3622; H 0.5102 0.4551 0.4327; H 0.9861 0.3733 0.2200; H 0.0677 0.2956 0.1735; H 0.9814 0.4349 0.1251; H 0.0258 0.6420 0.1877; H 0.1554 0.6695 0.2773; H 0.0424 0.5814 0.2854; H 0.3734 0.5656 0.2088; H 0.3138 0.6411 0.2708; H 0.2131 0.4017 0.1607; H 0.1634 0.5641 0.1348"}, "gas": {"Co(tmeda)(hfac)2": {"search": "The learned potential OrbMol-v2 relaxed 16 shaken starts, with any groups turned, and no other isomer tried. DFT relaxed the shape that it has in the crystal's start, and the potential's lowest. They ended within 0.3 kJ/mol.", "ligand_atoms_at_bonding_distance": "Co has 2 N and 4 O", "dipole_D_in_r²SCAN": 7.63, "structure_Å": "Co 0.456 0.300 -0.921; F 0.172 -1.865 3.068; F 1.446 -3.344 2.059; F -0.696 -3.745 2.336; F -3.361 -3.338 -1.483; F -3.425 -1.411 -2.538; F -2.129 -3.025 -3.274; F 3.034 3.621 1.444; F 3.706 1.596 1.969; F 2.433 2.726 3.359; F -2.802 0.133 2.248; F -3.227 2.171 1.543; F -2.160 1.864 3.439; O 0.793 -1.159 0.437; O -0.805 -0.930 -1.879; O 1.668 1.498 0.136; O -1.102 0.955 0.188; N 0.113 1.778 -2.504; N 2.186 -0.264 -2.143; C -1.151 -2.470 -0.069; C 0.195 1.841 2.001; C -0.053 -2.069 0.707; C -1.433 -1.880 -1.306; C 1.422 1.872 1.329; C -0.977 1.390 1.376; C 0.210 -2.769 2.050; C -2.602 -2.421 -2.141; C 2.650 2.453 2.045; C -2.295 1.395 2.167; C 0.497 3.127 -2.040; C -1.300 1.814 -2.936; C 3.412 -0.423 -1.334; C 1.923 -1.533 -2.853; C 0.983 1.326 -3.613; C 2.336 0.859 -3.096; H -1.790 -3.271 0.292; H 0.147 2.189 3.029; H 0.354 3.867 -2.850; H 1.542 3.142 -1.709; H -0.135 3.405 -1.186; H -1.606 0.820 -3.281; H -1.440 2.553 -3.749; H -1.928 2.094 -2.079; H 3.252 -1.222 -0.597; H 3.622 0.508 -0.796; H 4.273 -0.688 -1.978; H 2.785 -1.801 -3.494; H 1.018 -1.456 -3.466; H 1.767 -2.331 -2.113; H 1.122 2.136 -4.358; H 0.464 0.500 -4.122; H 2.843 1.677 -2.561; H 2.986 0.569 -3.946"}}}, "run_times": ["r²SCAN single point on a molecule, to choose its spin, in VASP, 3 runs (53 atoms): 201 to 685 s each on 16 vCPUs (AMD EPYC).", "rev-vdW-DF2 relaxation of a crystal and its cell in VASP (212 atoms): 6,179 s on 32 vCPUs (AMD EPYC).", "single points on a crystal, up to r²SCAN+rVV10, in VASP (212 atoms): 1,844 s on 32 vCPUs (AMD EPYC).", "single points on a crystal, up to PBE0, in VASP (212 atoms): 37,576 s on 32 vCPUs (AMD EPYC).", "rev-vdW-DF2 single point on a molecule in its crystal's shape, in VASP (53 atoms): 394 s on 16 vCPUs (AMD EPYC).", "a search of a molecule's shapes, with the learned potential OrbMol-v2 (53 atoms): 82 s on 8 vCPUs (AMD EPYC).", "rev-vdW-DF2 relaxation of a molecule in VASP, 2 runs (53 atoms): 1,551 to 5,183 s each on 16 vCPUs (AMD EPYC).", "single points on a molecule, up to r²SCAN+rVV10, in VASP (53 atoms): 1,646 s on 16 vCPUs (AMD EPYC).", "single points on a molecule, up to PBE0, in VASP (53 atoms): 1,456 s on 16 vCPUs (Intel Xeon)."]}